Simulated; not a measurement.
{"title": "SiHCl₃(g) → SiHCl₂* + Cl*, at the two atoms of one dimer (bare Si and bare Si) on otherwise H-covered Si(001)-2×1, with one Ge atom just under the site", "sort": "dissociative adsorption", "process": "epitaxy on Si from the vapour, or its doping, pretreatment or contamination", "equation": "SiHCl₃(g) → SiHCl₂* + Cl*", "surface": "H-covered Si(001)-2×1, with one Ge atom just under the site: rows of dimers, eight to a cell. Each dangling bond bears H, except at the reacting site. The site is the two atoms of one dimer (Si and Si), which are bare. What it costs to uncover a site isn't counted. In the equation, * marks a group on the surface.", "molecules": ["trichlorosilane"], "series": [{"series": "dissociative adsorption, as a guest atom changes (reaction: SiHCl₃(g) → SiHCl₂* + Cl*; crystal: Si; face: (001)-2×1; cover of the other sites: H; at the two atoms of one dimer (bare Si and bare Si))", "what_changes": "a guest atom", "here": "with one Ge atom just under the site"}, {"series": "dissociative adsorption, as the reaction changes (crystal: Si; face: (001)-2×1; cover of the other sites: H; a guest atom: with one Ge atom just under the site; at the two atoms of one dimer (bare Si and bare Si))", "what_changes": "the reaction", "here": "SiHCl₃(g) → SiHCl₂* + Cl*"}], "method": {"slab": "The slab has 7 atomic layers, and was built at the bulk's r²SCAN+rVV10 lattice constants. Its lowest two layers are held, as is the underside's ending of H. The top's reconstruction and cover were chosen, and weren't tested against others. For this record DFT relaxed all but the 64 held atoms of the slab's 158 (GeSi₁₁₁H₄₆), in a periodic cell of 15.37 by 15.37 Å at 90° (2.36 nm²) that is 27.5 Å high.", "dft": "Plane-wave PAW DFT in our DFT code, with a cutoff of 510 eV (around which the plane waves fade out), the single k-point (0.25, 0.25), Gaussian smearing of 0.02 eV and a dipole correction. Each gas is one molecule in a box, at the same cutoff. Structures were converged on r²SCAN+rVV10's own forces, to 0.03 eV/Å unless a doubt says otherwise, by our optimiser, in which a learned potential only chooses the next point. Each energy is then a single point with a search for lower electronic states, magnetic ones included. The values in HSE06-D3(BJ), rev-vdW-DF2, RPBE and ωB97M-V are such single points on r²SCAN+rVV10's structures, and not those methods' own minima or saddles. RPBE has no dispersion term, so can put a state that dispersion binds, as it does a large adsorbed molecule, far too high.", "search": "Paths were searched with the potential PET-MAD (PET-MAD-S 1.6, learned from r²SCAN without spin), with D3(BJ) added. From 2 choices of reacting atoms it relaxed 112 poses with the bonds half made, tried to climb from 16 of them to saddles, and drove the bonds from 10 other starts, and found 8 paths, repeats included. 2 of the lowest paths were then tried in DFT. The record gives one that runs downhill from the gas if there is one, and otherwise the lowest, preferring those without side reactions. Each saddle has a negative curvature in DFT, and was followed down on both sides. A lower path, or another reaction altogether, may exist. Any barrier between the gas and the path's start wasn't searched for in DFT.", "zero_point_terms": "They are harmonic, from the vibrations of 11 atoms at and around the reacting bonds, with all the others held. Each is for r²SCAN+rVV10's own states, and needn't suit a method whose value is between others.", "warnings": "The optimiser's points go through the program's interface for dynamics, which can warn of a trajectory's energy whenever the search jumps to an unrelated structure. A real change of electronic state at a given structure shows against its single point, and is then listed as a doubt."}, "known_errors": ["This sort of step missed our check against measurements. Against 3 measured activation energies of hydrides' and HCl's sticking on Si(001) and Ge(001), with zero-point terms added and the lowest of our mechanisms for each, r²SCAN+rVV10 was off by 0.33 eV on average (98% of their mean size), and too low in each. On the same structures the error was 0.26 eV (77%) in HSE06-D3(BJ), 0.21 eV (62%) in rev-vdW-DF2, 0.19 eV (57%) in RPBE. An apparent activation energy of sticking is only a rough measure of the saddle's energy from the gas.", "In 94 random steps of this kind, a second search with two to four times the tries found a path more than 0.1 eV lower, or one with no barrier, in 6, where barriers averaged 1.0 eV. Six slower ones hadn't ended, and neither search can find a mechanism that wasn't among its routes.", "On our structures, mostly of non-metals, VASP's single points repeated 133 of r²SCAN+rVV10's barriers to 0.008 eV on average (1% of their mean size), and 159 reaction energies to 0.012 eV (1%). A finer k-mesh moved such values by under 0.01 eV on average (under 1%), and by 0.17 eV at most.", "Energies are electronic ones, extrapolated to no smearing, with no zero-point, thermal or entropy terms and no spin–orbit coupling. They hold for this slab and coverage, and the slab's size wasn't varied for this case."], "reacting_bonds": {"site_and_mechanism": "SiHCl₂ goes to a surface Si atom and Cl to the other", "bonds_to_form": ["Si159–Si11", "Cl160–Si12"], "bonds_to_break": ["Si159–Cl160"]}, "outcome": "One saddle was found on the path.", "values": [{"quantity": "barrier", "definition": "The energy of the saddle less that of the path's start.", "eV": {"r²SCAN+rVV10": 0.17, "HSE06-D3(BJ)": 0.13, "rev-vdW-DF2": 0.19, "RPBE": 0.27, "ωB97M-V": 0.19}, "agreement": "The slab's 4 methods with dispersion span 0.06 eV, or 35% of r²SCAN+rVV10's value.", "zero_point_term_to_add_eV": {"r²SCAN+rVV10": -0.01}}, {"quantity": "saddle's energy from the gas", "definition": "The energy of the saddle less that of the reactants apart. It's negative where the saddle lies below the gas's level.", "eV": {"r²SCAN+rVV10": -0.16, "HSE06-D3(BJ)": -0.36, "rev-vdW-DF2": -0.16, "RPBE": 0.44, "ωB97M-V": -0.26}, "agreement": "The slab's 4 methods with dispersion agree on the sign, and span 0.20 eV, or 125% of r²SCAN+rVV10's value. RPBE, without dispersion, has the opposite sign to r²SCAN+rVV10.", "zero_point_term_to_add_eV": {"r²SCAN+rVV10": 0.0}}, {"quantity": "reverse barrier", "definition": "The energy of the saddle less that of the path's end.", "eV": {"r²SCAN+rVV10": 2.25, "HSE06-D3(BJ)": 2.26, "rev-vdW-DF2": 2.1, "RPBE": 1.95, "ωB97M-V": 2.3}, "agreement": "The slab's 4 methods with dispersion span 0.20 eV, or 9% of r²SCAN+rVV10's value.", "zero_point_term_to_add_eV": {"r²SCAN+rVV10": -0.03}}, {"quantity": "largest rise", "definition": "Each method's own largest rise from one state to a later one, between the reactants and the products, among the states that it calculated. In r²SCAN+rVV10 it's from the path's start to the saddle.", "eV": {"r²SCAN+rVV10": 0.17, "HSE06-D3(BJ)": 0.13, "rev-vdW-DF2": 0.19, "RPBE": 0.44, "ωB97M-V": 0.19}, "agreement": "The slab's 4 methods with dispersion span 0.06 eV, or 35% of r²SCAN+rVV10's value.", "zero_point_term_to_add_eV": {"r²SCAN+rVV10": -0.01}}, {"quantity": "adsorption energy", "definition": "The energy of the path's start less that of the reactants apart. It's negative where the gas binds, before it reacts. Only places near the reacting sites were searched.", "eV": {"r²SCAN+rVV10": -0.33, "HSE06-D3(BJ)": -0.49, "rev-vdW-DF2": -0.35, "RPBE": 0.17, "ωB97M-V": -0.45}, "agreement": "The slab's 4 methods with dispersion agree on the sign, and span 0.16 eV, or 48% of r²SCAN+rVV10's value. RPBE, without dispersion, has the opposite sign to r²SCAN+rVV10.", "zero_point_term_to_add_eV": {"r²SCAN+rVV10": 0.01}}, {"quantity": "reaction energy", "definition": "The energy of the path's end less that of the reactants apart. It's negative where the step releases energy. The product is the minimum in which this path ends, and may not be the lowest.", "eV": {"r²SCAN+rVV10": -2.41, "HSE06-D3(BJ)": -2.62, "rev-vdW-DF2": -2.26, "RPBE": -1.51, "ωB97M-V": -2.56}, "agreement": "The slab's 4 methods with dispersion agree on the sign, and span 0.36 eV, or 15% of r²SCAN+rVV10's value. RPBE, without dispersion, has the same sign as r²SCAN+rVV10.", "zero_point_term_to_add_eV": {"r²SCAN+rVV10": 0.03}}, {"quantity": "reaction energy to the lowest product found", "definition": "The same equation's energy, to the lowest product of a separate search over sites and conformers, which a learned potential proposed and DFT relaxed. No path to that product was calculated. This case's series take this value. Its route or site, before it relaxed: SiHCl₂ goes to a surface Si atom and Cl to the other. In it Si11 is bonded to Si159, Si27, Ge23 and Si12; Si12 is bonded to Cl160, Si28, Si24 and Si11; Si159 is bonded to H163, Cl162, Cl161 and Si11; Cl160 is bonded to Si12.", "eV": {"r²SCAN+rVV10": -2.47, "HSE06-D3(BJ)": -2.69, "rev-vdW-DF2": -2.31, "RPBE": -1.58, "ωB97M-V": -2.62}, "agreement": "The slab's 4 methods with dispersion agree on the sign, and span 0.38 eV, or 15% of r²SCAN+rVV10's value. RPBE, without dispersion, has the same sign as r²SCAN+rVV10."}], "rate_constants": {"about": "log₁₀ of rates in s⁻¹ over one saddle at one site, by harmonic transition-state theory. Each takes its method's energies, and r²SCAN+rVV10's quantum vibrations of the atoms that the zero-point terms cover, with those under 50 cm⁻¹ raised to that. The spread is that of the methods with dispersion. It isn't the whole error, since tunnelling, other paths, anharmonic motion and the other atoms' entropy are left out. None is given where a barrier is too low for the theory, or from a molecule that the method binds by under 3kT. They haven't been checked against measurements, and aren't rates of growth or etching.", "tables": [{"of": "From the gas over the saddle. It's for a free site and an ideal gas at 1 Torr, and holds while adsorbed molecules mostly desorb again. None is given where they would mostly fill the site.", "rates": [{"celsius": 400, "log10_per_second": {"r²SCAN+rVV10": 1.7, "HSE06-D3(BJ)": 3.3, "rev-vdW-DF2": 1.8, "RPBE": -2.7, "ωB97M-V": 2.5}, "spread_in_decades": 1.6}, {"celsius": 600, "log10_per_second": {"r²SCAN+rVV10": 1.7, "HSE06-D3(BJ)": 2.9, "rev-vdW-DF2": 1.7, "RPBE": -1.8, "ωB97M-V": 2.3}, "spread_in_decades": 1.2}, {"celsius": 800, "log10_per_second": {"r²SCAN+rVV10": 1.7, "HSE06-D3(BJ)": 2.6, "rev-vdW-DF2": 1.7, "RPBE": -1.1, "ωB97M-V": 2.2}, "spread_in_decades": 0.9}, {"celsius": 1000, "log10_per_second": {"r²SCAN+rVV10": 1.7, "HSE06-D3(BJ)": 2.5, "rev-vdW-DF2": 1.7, "RPBE": -0.7, "ωB97M-V": 2.1}, "spread_in_decades": 0.8}]}, {"of": "From the path's start over the saddle. The molecule can desorb instead, so this doesn't rank gases by how readily they react.", "rates": [{"celsius": 400, "log10_per_second": {"r²SCAN+rVV10": 10.5, "HSE06-D3(BJ)": 10.9, "rev-vdW-DF2": 10.4, "RPBE": null, "ωB97M-V": 10.4}, "spread_in_decades": 0.5}, {"celsius": 600, "log10_per_second": {"r²SCAN+rVV10": 10.8, "HSE06-D3(BJ)": 11.1, "rev-vdW-DF2": 10.7, "RPBE": null, "ωB97M-V": 10.7}, "spread_in_decades": 0.4}, {"celsius": 800, "log10_per_second": {"r²SCAN+rVV10": 11.0, "HSE06-D3(BJ)": 11.2, "rev-vdW-DF2": 10.9, "RPBE": null, "ωB97M-V": 10.9}, "spread_in_decades": 0.3}, {"celsius": 1000, "log10_per_second": {"r²SCAN+rVV10": null, "HSE06-D3(BJ)": 11.3, "rev-vdW-DF2": 11.1, "RPBE": null, "ωB97M-V": 11.1}}]}, {"of": "Backwards from the path's end over the saddle.", "rates": [{"celsius": 400, "log10_per_second": {"r²SCAN+rVV10": -4.1, "HSE06-D3(BJ)": -4.1, "rev-vdW-DF2": -2.9, "RPBE": -1.8, "ωB97M-V": -4.4}, "spread_in_decades": 1.5}, {"celsius": 600, "log10_per_second": {"r²SCAN+rVV10": -0.2, "HSE06-D3(BJ)": -0.3, "rev-vdW-DF2": 0.7, "RPBE": 1.5, "ωB97M-V": -0.5}, "spread_in_decades": 1.2}, {"celsius": 800, "log10_per_second": {"r²SCAN+rVV10": 2.2, "HSE06-D3(BJ)": 2.2, "rev-vdW-DF2": 2.9, "RPBE": 3.6, "ωB97M-V": 2.0}, "spread_in_decades": 0.9}, {"celsius": 1000, "log10_per_second": {"r²SCAN+rVV10": 3.9, "HSE06-D3(BJ)": 3.8, "rev-vdW-DF2": 4.5, "RPBE": 5.1, "ωB97M-V": 3.7}, "spread_in_decades": 0.8}]}]}, "notes": ["HSE06-D3(BJ)'s values are less sure, since the program warned of the path's start (dispersion reference change)."], "states": {"about": "All of these are r²SCAN+rVV10's, unless a key names another method. An atom's number is its place in the cell, and a bonded neighbour is any atom within about 1.3 times the sum of the covalent radii, which at a saddle can be a mere contact. Energies count from the surface before the step, with any arriving gas far away. An imaginary wavenumber is from DFT's curvature along a direction that the optimiser's model gave, so its size is a lower limit. Stiff vibrations are the harmonic ones above 1300 cm⁻¹, of the atoms around the reacting bonds alone. Bader's charges are left out where their basins were doubtful, and on a slab with covalent bonds between like atoms, where their signs can mislead. Löwdin's are on another scale, and are too positive by the electrons that their orbitals miss, as their mean shows. A slab's gap and edges are those of the whole thin slab at its k-points, surface states and underside included, so they aren't the material's own. Those points omit Γ, so they can overstate even the slab's gap, and serve only to compare states. Where a molecule has no bound empty level, its LUMO is a state of its box. The dipole is the whole cell's, and is positive where its positive end is on top.", "in_order": [{"state": "the surface before the step", "is": "a minimum", "bonded_neighbours_Å": {"Si11": "Si12 2.30, Si27 2.33, Ge23 2.36", "Si12": "Si11 2.30, Si28 2.38, Si24 2.38"}, "loewdin_charges_e": {"Si11": 0.25, "Si12": -0.14, "mean of all atoms": 0.04}, "gap_eV": {"r²SCAN+rVV10": 1.23, "HSE06-D3(BJ)": 1.62}, "band_edges_from_the_vacuum_eV": {"r²SCAN+rVV10": {"highest_filled": -5.16, "lowest_empty": -3.92}, "HSE06-D3(BJ)": {"highest_filled": -5.34, "lowest_empty": -3.72}}, "dipole_e_Å": 0.14}, {"state": "the arriving gas", "is": "a molecule of SiHCl₃", "lengths_Å": {"Si159–Cl160": 2.03}, "stiff_vibrations_per_cm": [2303], "bonded_neighbours_Å": {"Si159": "H163 1.47, Cl162 2.03, Cl160 2.03, Cl161 2.03", "Cl160": "Si159 2.03"}, "loewdin_charges_e": {"Si159": 1.09, "Cl160": -0.22, "mean of all atoms": 0.07}, "homo_lumo_gap_eV": {"r²SCAN+rVV10": 7.45, "HSE06-D3(BJ)": 8.21}}, {"state": "the path's start", "is": "a minimum", "energy_eV": -0.33, "lengths_Å": {"Si159–Si11": 4.01, "Cl160–Si12": 3.06, "Si159–Cl160": 2.06}, "stiff_vibrations_per_cm": [2312], "bonded_neighbours_Å": {"Si11": "Si12 2.33, Si27 2.39, Ge23 2.44", "Si12": "Si28 2.33, Si11 2.33, Si24 2.34", "Si159": "H163 1.46, Cl162 2.02, Cl161 2.03, Cl160 2.06", "Cl160": "Si159 2.06"}, "loewdin_charges_e": {"Si11": -0.16, "Si12": 0.24, "Si159": 1.07, "Cl160": -0.19, "mean of all atoms": 0.04}, "gap_eV": {"r²SCAN+rVV10": 1.29, "HSE06-D3(BJ)": 1.69}, "dipole_e_Å": 0.26}, {"state": "the saddle", "is": "a saddle", "energy_eV": -0.16, "lengths_Å": {"Si159–Si11": 3.09, "Cl160–Si12": 2.41, "Si159–Cl160": 2.16}, "angles_deg": {"Cl160–Si159–Si11": 82, "Si159–Cl160–Si12": 102}, "imaginary_wavenumber_per_cm": 97, "stiff_vibrations_per_cm": [2305], "bonded_neighbours_Å": {"Si11": "Si12 2.36, Si27 2.38, Ge23 2.43", "Si12": "Si28 2.34, Si24 2.34, Si11 2.36, Cl160 2.41", "Si159": "H163 1.46, Cl162 2.03, Cl161 2.07, Cl160 2.16", "Cl160": "Si159 2.16, Si12 2.41"}, "loewdin_charges_e": {"Si11": -0.19, "Si12": 0.27, "Si159": 0.99, "Cl160": -0.08, "mean of all atoms": 0.04}, "gap_eV": {"r²SCAN+rVV10": 1.61, "HSE06-D3(BJ)": 2.04}, "dipole_e_Å": 0.15}, {"state": "the path's end", "is": "a minimum", "energy_eV": -2.41, "lengths_Å": {"Si159–Si11": 2.34, "Cl160–Si12": 2.08, "Si159–Cl160": 4.39}, "stiff_vibrations_per_cm": [2217], "bonded_neighbours_Å": {"Si11": "Si159 2.34, Si27 2.36, Si12 2.42, Ge23 2.41", "Si12": "Cl160 2.08, Si28 2.35, Si24 2.35, Si11 2.42", "Si159": "H163 1.48, Cl161 2.05, Cl162 2.07, Si11 2.34", "Cl160": "Si12 2.08"}, "loewdin_charges_e": {"Si11": -0.02, "Si12": 0.38, "Si159": 0.8, "Cl160": -0.24, "mean of all atoms": 0.04}, "gap_eV": {"r²SCAN+rVV10": 1.96, "HSE06-D3(BJ)": 2.42}, "dipole_e_Å": -0.07}]}, "structures": {"about": "Positions in Å of the reacting groups and the atoms that hold them, with the vacuum along +z. The slab is periodic in its plane, so two bonded atoms may be printed a cell apart. The minima and saddles are r²SCAN+rVV10's.", "the path's start": "Si11 8.26 7.72 15.27; Si12 10.48 7.70 14.57; Ge23 7.78 5.81 13.83; Si24 11.42 5.73 13.75; Si27 7.82 9.56 13.82; Si28 11.43 9.66 13.75; Si159 10.60 7.69 18.53; Cl160 12.13 7.65 17.15; Cl161 11.41 7.32 20.35; Cl162 9.76 9.53 18.51; H163 9.63 6.65 18.18", "the saddle": "Si11 8.30 7.72 15.23; Si12 10.59 7.70 14.69; Ge23 7.78 5.82 13.82; Si24 11.43 5.73 13.74; Si27 7.80 9.56 13.81; Si28 11.44 9.66 13.74; Si159 9.51 7.30 18.05; Cl160 11.35 7.67 16.98; Cl161 10.40 6.75 19.83; Cl162 8.53 9.01 18.52; H163 8.84 6.07 17.63", "the path's end": "Si11 8.44 7.73 15.02; Si12 10.86 7.69 14.95; Ge23 7.78 5.77 13.80; Si24 11.42 5.75 13.75; Si27 7.81 9.63 13.78; Si28 11.43 9.63 13.75; Si159 7.38 7.76 17.11; Cl160 11.76 7.67 16.83; Cl161 8.65 8.12 18.67; Cl162 5.95 9.26 17.08; H163 6.65 6.51 17.41"}, "run_times": ["relaxations with the learned potential PET-MAD and D3(BJ) (158 atoms): 43 s on 8 vCPUs (Intel Xeon).", "search for the step's paths with the learned potential PET-MAD and D3(BJ) (163 atoms): 1,886 s on 16 vCPUs (AMD EPYC).", "r²SCAN+rVV10 relaxation in our DFT code, with the learned potential PET-MAD choosing the steps, 7 runs (158 to 163 atoms): 58 to 186 s each on 16 vCPUs (AMD EPYC).", "r²SCAN+rVV10 single point in our DFT code, with a search for lower electronic states, 10 runs (158 to 163 atoms): 96 to 269 s each on 16 vCPUs (AMD EPYC, AMD EPYC 9755, Intel Xeon).", "r²SCAN+rVV10 relaxation of a molecule in our DFT code, with the learned potential PET-MAD choosing the steps (5 atoms): 15 s on 8 vCPUs (AMD EPYC).", "r²SCAN+rVV10 single point of a molecule in our DFT code, with a search for lower electronic states (5 atoms): 18 s on 8 vCPUs (AMD EPYC).", "r²SCAN+rVV10 search for saddles and their ends in our DFT code, with the learned potential PET-MAD choosing the steps (163 atoms): 796 s on 16 vCPUs (AMD EPYC).", "search for the lowest product with the learned potential PET-MAD and D3(BJ) (163 atoms): 410 s on 16 vCPUs (AMD EPYC).", "rev-vdW-DF2 single point in our DFT code, with a search for lower electronic states, 2 runs (158 to 163 atoms): 67 to 134 s each on 16 vCPUs (AMD EPYC, Intel Xeon).", "RPBE single point in our DFT code, with a search for lower electronic states, 2 runs (158 to 163 atoms): 47 to 104 s each on 16 vCPUs (AMD EPYC, Intel Xeon).", "HSE06-D3(BJ) single point in our DFT code, with a search for lower electronic states (163 atoms): 27 s on one H100.", "ωB97M-V single point in our DFT code, with a search for lower electronic states (163 atoms): 72 s on one H100.", "rev-vdW-DF2 single point of a molecule in our DFT code, with a search for lower electronic states (5 atoms): 12 s on 8 vCPUs (AMD EPYC).", "RPBE single point of a molecule in our DFT code, with a search for lower electronic states (5 atoms): 7 s on 8 vCPUs (AMD EPYC).", "HSE06-D3(BJ) single point of a molecule in our DFT code, with a search for lower electronic states (5 atoms): 16 s on 8 vCPUs (AMD EPYC).", "ωB97M-V single point of a molecule in our DFT code, with a search for lower electronic states (5 atoms): 86 s on 8 vCPUs (AMD EPYC).", "HSE06-D3(BJ) single point in our DFT code, with a search for lower electronic states (158 atoms): 25 s on one H200.", "ωB97M-V single point in our DFT code, with a search for lower electronic states (158 atoms): 72 s on one H200.", "rev-vdW-DF2 single points on 3 structures in our DFT code, with a search for lower electronic states (163 atoms): 203 s on 16 vCPUs (AMD EPYC).", "RPBE single points on 3 structures in our DFT code, with a search for lower electronic states (163 atoms): 166 s on 16 vCPUs (AMD EPYC).", "HSE06-D3(BJ) single points on 3 structures in our DFT code, with a search for lower electronic states (163 atoms): 67 s on one H200.", "ωB97M-V single points on 3 structures in our DFT code, with a search for lower electronic states (163 atoms): 228 s on one H200.", "r²SCAN+rVV10 force constants by finite differences in our DFT code, 4 runs (158 to 163 atoms): 369 to 1,912 s each on 16 vCPUs (AMD EPYC, Intel Xeon).", "r²SCAN+rVV10 force constants by finite differences in our DFT code (5 atoms): 65 s on 8 vCPUs (AMD EPYC)."]}